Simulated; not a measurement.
{"formula": "LaYRu2Si2", "space_group": "P4mm", "property": "Bader charges", "method": {"name": "r²SCAN, with Bader's analysis of the density", "program": "our DFT code", "known_error": "In our tests on over 100 crystals, our DFT code's and VASP's mean charges of an element differed by 0.01 e in the median, and by about 0.3 e at most, in perchlorates, where our DFT code's match a calculation with all the electrons."}, "notes": ["A Bader charge is not an oxidation state: in a salt it's usually smaller, and in an alloy it also counts how the atoms share the space.", "Our own script averages the atoms' charges, and gives any maximum of the density on a bond between two like atoms of a non-metal or metalloid to those atoms.", "Electrons between the atoms, as in an electride, count as an atom's unless the density has a maximum there."], "structure": {"cell": {"a": 4.229, "c": 6.858}, "sites": [["La", "1a", 0, 0, 0], ["Y", "1b", 0.5, 0.5, 0.3693], ["Ru", "2c", 0.5, 0, 0.6651], ["Si", "1a", 0, 0, 0.4942], ["Si", "1b", 0.5, 0.5, 0.8403]], "relaxed_in": "r²SCAN", "starting_structure": "a calculated one from the Open Quantum Materials Database"}, "values": {"mean_charges_e": {"La": 1.31, "Y": 1.55, "Ru": -1.07, "Si": -0.36}, "mean_basin_volumes_Å3": {"La": 24.9, "Y": 18.2, "Ru": 19.1, "Si": 20.7}}, "ground_state": {"method": "r²SCAN", "program": "our DFT code", "energy_above_hull_meV_per_atom": 11, "magnetic_order": "none"}, "run_times": {"this_property": ["Our DFT code, r²SCAN single point with Bader charges (6 atoms, 720 k-points): 25 s on 4 vCPUs (AMD EPYC)."]}}